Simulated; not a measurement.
{"formula": "Hf6MoFe5", "space_group": "Cmmm", "property": "plasma frequency and Fermi velocity", "method": {"name": "r²SCAN", "program": "The DFT code and BoltzTraP2 26.3.1", "known_error": "In our tests on 28 metals, its plasma frequencies missed the measured ones by 13% in the median and were mostly too high, most of all in the magnets Fe and FeSn, at 1.7 and 2.6 times the measured."}, "notes": ["BoltzTraP2 interpolated the bands from 192 irreducible k-points. The sums over the Fermi surface are at 300 K, without spin–orbit coupling. The plasma frequency is Drude's, unscreened. All electrons are taken to have one mean free path λ, which isn't calculated. Correlations that make electrons heavier are left out.", "These are the figures of the magnetic order that is given, and can change much with that order.", "The remaining notes are on the crystal's structure and ground state.", "r²SCAN puts the magnetic metals Cr, Fe and Co too low in energy beside many of their compounds, so one that has been made can seem unstable, most of all where that element is among its competing phases.", "r²SCAN can give a metal moments that are too large, or that the real one lacks, and can choose the wrong order."], "values": {"plasma_frequency_eV": 3.84, "rms_fermi_velocity_1e5_m_per_s": 3.94, "resistivity_times_mean_free_path_1e-16_ohm_m2": 14.8, "lowest_plasma_frequency_eV": 3.42, "highest_plasma_frequency_eV": 4.33, "resistivity_times_mean_free_path_along_best_axis_1e-16_ohm_m2": 11.6, "resistivity_times_mean_free_path_along_worst_axis_1e-16_ohm_m2": 19.6, "spin_polarisation_of_current_percent": -2}, "structure": {"cell": {"a": 4.498, "b": 13.599, "c": 6.282}, "sites": [["Hf", "4k", 0, 0, 0.2524], ["Hf", "8n", 0, 0.3299, 0.2499], ["Mo", "2b", 0.5, 0, 0], ["Fe", "2c", 0.5, 0, 0.5], ["Fe", "4i", 0, 0.1685, 0], ["Fe", "4j", 0, 0.1668, 0.5]], "relaxed_in": "r²SCAN", "starting_structure": "a calculated one from the Alexandria database"}, "ground_state": {"method": "r²SCAN", "program": "dft", "energy_above_hull_meV_per_atom": 111, "magnetic_order": "ferrimagnetic"}, "notes_on_the_results": {"notes": ["The plasma frequency is 4.33 eV along c, 3.71 along a and 3.42 along b, with a root mean square of 3.84.", "The resistivity times λ is 11.6 × 10⁻¹⁶ Ω m² along c, 15.3 along a and 19.6 along b, with a harmonic mean of 14.8.", "The mean plasma frequency is 2.69 eV for the majority spin and 2.75 eV for the minority spin, which add in squares. In these sums the two spins have 0.13 and 0.45 states per eV and atom, with root-mean-square velocities of 5.76 and 3.20 × 10⁵ m/s. With one relaxation time, the current's spin polarisation is 2%, in favour of the minority spin."]}, "run_times": {"this_property": ["r²SCAN single point with band energies, 3 runs (12 atoms, 576 k-points, spin-polarised): from 48 s (bands at 192 k-points) to 2.3 min (bands at 320 k-points) on 16 vCPUs, summing to 4.3 min.", "BoltzTraP2, band interpolation and Boltzmann transport, 2 runs (12 atoms): 5 s (18 bands, 83 irreducible k-points) and 6 s (17 bands, 192 irreducible k-points) on 4 vCPUs (Intel Xeon).", "Together these used 69 vCPU-minutes."]}}